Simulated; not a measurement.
{"material": "amorphous SiO₂/largely crystalline HfO₂ with an oxide layer of 75% Tl and 25% La", "family": "dipole layers between amorphous silica and largely crystalline hafnia", "design": {"dopant": "Tl", "codopant": "La", "share": 25}, "added_cations_1e14_per_cm2": {"La": 1.81, "Tl": 5.44}, "method": "Learned potentials made this structure. NEP89 quenched the two films, and PET-MAD relaxed them, and then, with every mass set to 25 u, melted the middle of the stack at 5000 K, held it at 3200 K for 4.5 ps, cooled it to 1400 K in 9 ps and then to 100 K, and relaxed it. r²SCAN at 500 eV (PAW, Γ point, dipole correction) then relaxed it for up to 12 steps, towards 0.12 eV/Å. Atoms tagged 0 stayed where the potentials put them, and those tagged 2 moved as one body. The undoped stacks' and crystalline oxides' values were calculated beforehand in the DFT code, with the same PAW files. A threshold shift is the vacuum step of a blank, which is the same stack with a layer of HfO₂, less this stack's.", "check_against_measurements": "This method missed its check: for six elements, differences between mean shifts were 0.32 V off, where 0.25 was allowed and predicting no change gives 0.44. That supports a large change's direction, and not its size. The other quantities are unchecked. No measured shift was compared for Tl.", "limits": "There is no silicon channel, gate metal or fixed charge, and the layer was put at the interface by hand. The potentials have no explicit long-range electrostatics. PET-MAD's energies favour large dipoles more than r²SCAN's do, so it probably exaggerates differences between layers. The slab's free faces can set its gap. The melt's height is fixed by an assumed volume for each oxide, which the added thickness mostly repeats.", "note": "This is one small glass. Its step scatters from glass to glass by 0.6 to 1.2 V, depending on the layer, so only the mean of many is a prediction. A state's shares are as the DFT code divides it among the atoms, and another division would give other shares.", "zero_of_the_shifts": "The blank only adds HfO₂ to HfO₂, which should shift nothing, yet its vacuum step lies 0.26 ± 0.05 V from that of the stack with no layer, for an unknown cause. So the zero of these shifts is unsure by about that much, and those from the blank were mostly more negative than the measured ones.", "threshold_shift_of_all_cells_V": {"mean": -1.09, "standard_error": 0.087, "cells": 125, "mean_from_the_stack_with_no_layer": -0.82}, "r2SCAN": {"vacuum_step_hafnia_less_silica_eV": 0.307, "slab_gap_eV": 2.854, "highest_filled_state_shares": {"Si": 0.0, "O": 0.95, "Hf": 0.04, "La": 0.0, "Tl": 0.0}, "lowest_empty_state_shares": {"Si": 0.01, "O": 0.26, "Hf": 0.02, "La": 0.01, "Tl": 0.7}, "threshold_shift_V": -1.851, "largest_force_left_eV_per_angstrom": 0.462, "dopants": {"La": {"effective_coordination_number": 4.93, "oxygen_bond_angstrom": 2.358, "share_of_its_oxygens_on_Si": 0.22, "share_of_its_oxygens_on_Hf": 0.78}, "Tl": {"effective_coordination_number": 2.24, "oxygen_bond_angstrom": 2.481, "share_of_its_oxygens_on_Si": 0.57, "share_of_its_oxygens_on_Hf": 0.43}}, "Si_O_Si_bridges": 46, "oxygens_on_one_Si": 4, "O_O_bonds": 0}, "structure_from_the_learned_potentials": {"cell_angstrom": [10.5, 10.5, 29.0], "elements": "Si O Si Si Si O O O O Si O O Si O O O O O Si O O Si O O Si Si O Si O Si O O O O Si O O Si O Si O O O Si Si O Si Si Si O Si O O O Si O O O O O O O O Si O O O O O Si O O Hf O Hf O O O O O O Hf O O O Hf Hf O Hf O O Hf Hf Hf O O Hf O Hf O O Hf Hf Hf O Hf O O O Hf O O Hf Hf Hf O O O O O O Hf O O Hf O O O O O O O O O O Hf O O Hf Hf O O O O La Tl Tl Tl Tl O O O O Tl O Tl O La", "tags": "00001001110001000001110011011001110110111000011011000011100110111100100022121212221221212222211121112112212222112212212112211122222111111211111111111111111111", "positions_angstrom": [[8.664, 9.329, 6.14], [10.185, 8.838, 6.079], [7.684, 6.596, 5.993], [7.259, 2.282, 8.419], [8.186, 7.486, 11.452], [2.057, 10.131, 6.061], [5.978, 1.662, 7.625], [1.14, 5.607, 12.241], [4.176, 7.551, 12.025], [2.853, 2.4, 8.995], [9.453, 3.037, 5.146], [3.985, 9.291, 7.536], [4.941, 5.082, 6.166], [7.513, 0.516, 12.227], [10.035, 4.465, 7.395], [1.264, 8.725, 8.125], [8.048, 9.364, 7.66], [1.68, 3.224, 8.192], [7.469, 8.053, 8.46], [2.217, 9.029, 10.741], [3.331, 7.428, 9.151], [3.944, 1.391, 11.548], [6.226, 5.941, 5.65], [8.746, 0.332, 5.53], [5.286, 4.481, 9.119], [5.292, 6.325, 11.749], [8.416, 2.32, 7.304], [6.871, 1.589, 11.215], [4.105, 3.381, 9.296], [5.539, 1.998, 6.079], [4.389, 0.881, 5.809], [9.183, 6.215, 11.389], [0.658, 7.173, 10.062], [7.722, 1.556, 9.811], [3.386, 0.126, 6.85], [2.688, 1.745, 10.534], [0.384, 4.716, 9.848], [2.026, 5.938, 6.014], [7.879, 9.757, 14.65], [3.717, 9.02, 11.408], [6.727, 3.746, 8.955], [6.88, 1.986, 5.157], [7.811, 8.13, 5.392], [4.512, 8.522, 8.837], [0.859, 4.606, 8.309], [6.713, 3.069, 11.918], [8.498, 10.087, 13.22], [1.22, 8.806, 6.503], [0.242, 5.891, 10.988], [5.27, 5.605, 10.296], [9.922, 4.499, 5.766], [8.8, 5.603, 5.371], [1.813, 5.718, 7.614], [5.887, 7.891, 8.319], [5.52, 3.512, 12.99], [9.912, 0.364, 13.412], [6.742, 6.985, 12.013], [4.932, 5.23, 7.77], [3.539, 5.602, 5.548], [8.764, 8.697, 12.346], [3.702, 10.413, 12.28], [0.9, 5.006, 5.25], [4.787, 9.299, 10.213], [1.844, 8.031, 9.46], [7.981, 8.106, 9.967], [5.034, 5.094, 12.791], [4.967, 3.49, 5.855], [1.839, 7.519, 5.76], [4.187, 2.576, 12.639], [8.409, 1.913, 5.732], [7.998, 6.759, 7.608], [3.024, 1.074, 8.094], [6.124, 5.262, 22.328], [7.236, 3.512, 22.037], [4.364, 0.024, 19.643], [9.957, 0.009, 21.84], [3.0, 6.94, 18.073], [7.567, 1.763, 23.851], [8.545, 8.754, 20.145], [4.758, 1.759, 23.804], [9.956, 3.505, 21.836], [3.46, 0.009, 23.427], [0.831, 8.74, 16.422], [1.988, 0.008, 22.035], [7.238, 0.014, 22.038], [1.779, 8.766, 18.278], [0.872, 1.759, 22.317], [5.836, 5.3, 20.135], [0.874, 8.759, 22.319], [2.316, 8.76, 23.849], [2.315, 1.762, 23.843], [8.712, 3.509, 23.425], [0.874, 5.258, 22.318], [9.704, 3.529, 19.686], [0.539, 3.634, 18.204], [5.846, 10.466, 18.209], [6.125, 8.763, 22.326], [3.31, 8.758, 19.846], [9.695, 7.004, 19.74], [8.583, 5.276, 19.933], [4.708, 0.012, 21.844], [4.384, 7.033, 19.715], [1.884, 5.222, 18.631], [8.711, 0.011, 23.426], [7.569, 5.26, 23.854], [1.775, 1.808, 18.275], [10.01, 1.76, 23.796], [4.758, 5.26, 23.802], [1.986, 7.009, 22.036], [6.122, 1.762, 22.327], [2.968, 10.486, 18.026], [3.038, 3.574, 18.086], [3.461, 7.008, 23.428], [3.458, 3.509, 23.427], [9.689, 0.003, 19.776], [9.955, 7.008, 21.836], [4.758, 8.759, 23.799], [0.601, 8.716, 20.059], [2.315, 5.259, 23.848], [8.565, 1.759, 19.818], [5.818, 1.729, 20.165], [8.714, 7.009, 23.427], [7.568, 8.765, 23.853], [0.597, 1.807, 20.117], [4.449, 3.463, 19.68], [3.328, 5.251, 20.028], [4.707, 7.01, 21.843], [10.01, 5.257, 23.793], [4.707, 3.509, 21.844], [1.987, 3.511, 22.031], [10.01, 8.754, 23.795], [5.773, 7.145, 18.225], [8.382, 10.291, 18.128], [5.817, 8.763, 20.237], [3.296, 1.756, 19.808], [7.118, 8.76, 18.711], [0.609, 5.245, 20.237], [7.236, 7.013, 22.043], [7.091, 1.758, 18.417], [7.088, 5.311, 18.473], [0.477, 0.064, 18.278], [6.942, 5.389, 16.426], [5.858, 3.456, 18.243], [0.498, 6.779, 18.208], [7.984, 3.68, 15.65], [2.322, 5.375, 14.098], [5.105, 6.862, 15.874], [1.554, 1.912, 14.112], [5.698, 0.369, 15.389], [6.04, 3.281, 14.451], [1.026, 1.672, 16.296], [7.548, 1.647, 16.416], [8.34, 3.621, 18.045], [10.086, 6.81, 16.002], [8.302, 7.136, 18.171], [10.497, 0.364, 10.859], [5.35, 1.245, 10.763], [9.844, 0.02, 16.145]]}, "structure_after_r2SCAN": {"cell_angstrom": [10.5, 10.5, 29.0], "elements": "Si O Si Si Si O O O O Si O O Si O O O O O Si O O Si O O Si Si O Si O Si O O O O Si O O Si O Si O O O Si Si O Si Si Si O Si O O O Si O O O O O O O O Si O O O O O Si O O Hf O Hf O O O O O O Hf O O O Hf Hf O Hf O O Hf Hf Hf O O Hf O Hf O O Hf Hf Hf O Hf O O O Hf O O Hf Hf Hf O O O O O O Hf O O Hf O O O O O O O O O O Hf O O Hf Hf O O O O La Tl Tl Tl Tl O O O O Tl O Tl O La", "tags": "00001001110001000001110011011001110110111000011011000011100110111100100022121212221221212222211121112112212222112212212112211122222111111211111111111111111111", "positions_angstrom": [[8.664, 9.329, 6.14], [10.185, 8.838, 6.079], [7.684, 6.596, 5.993], [7.259, 2.282, 8.419], [8.121, 7.469, 11.472], [2.057, 10.131, 6.061], [5.978, 1.662, 7.625], [1.135, 5.592, 12.228], [4.156, 7.542, 12.013], [2.831, 2.389, 9.006], [9.453, 3.037, 5.146], [3.985, 9.291, 7.536], [4.941, 5.082, 6.166], [7.346, 0.487, 12.161], [10.035, 4.465, 7.395], [1.264, 8.725, 8.125], [8.048, 9.364, 7.66], [1.68, 3.224, 8.192], [7.469, 8.053, 8.46], [2.215, 9.031, 10.732], [3.323, 7.434, 9.137], [3.871, 1.373, 11.536], [6.226, 5.941, 5.65], [8.746, 0.332, 5.53], [5.268, 4.465, 9.119], [5.228, 6.286, 11.759], [8.416, 2.32, 7.304], [6.755, 1.578, 11.163], [4.096, 3.355, 9.273], [5.539, 1.998, 6.079], [4.389, 0.881, 5.809], [9.18, 6.25, 11.408], [0.661, 7.17, 10.057], [7.671, 1.541, 9.801], [3.386, 0.126, 6.85], [2.619, 1.754, 10.534], [0.362, 4.729, 9.836], [2.026, 5.938, 6.014], [7.21, 9.765, 14.57], [3.708, 9.006, 11.408], [6.724, 3.754, 8.93], [6.88, 1.986, 5.157], [7.811, 8.13, 5.392], [4.512, 8.522, 8.837], [0.859, 4.606, 8.309], [6.587, 3.065, 11.832], [8.136, 10.045, 13.298], [1.22, 8.806, 6.503], [0.228, 5.898, 10.988], [5.208, 5.573, 10.297], [9.922, 4.499, 5.766], [8.8, 5.603, 5.371], [1.813, 5.718, 7.614], [5.887, 7.891, 8.319], [5.45, 3.486, 12.956], [9.502, 0.301, 13.703], [6.697, 6.897, 11.992], [4.932, 5.23, 7.77], [3.539, 5.602, 5.548], [8.57, 8.679, 12.439], [3.668, 10.4, 12.271], [0.9, 5.006, 5.25], [4.78, 9.291, 10.213], [1.839, 8.038, 9.465], [7.96, 8.093, 9.975], [4.951, 5.056, 12.789], [4.967, 3.49, 5.855], [1.839, 7.519, 5.76], [4.091, 2.555, 12.632], [8.409, 1.913, 5.732], [7.998, 6.759, 7.608], [3.024, 1.074, 8.094], [4.653, 5.298, 22.668], [5.765, 3.548, 22.378], [2.973, 0.084, 19.981], [8.486, 0.045, 22.18], [1.553, 6.97, 18.43], [6.096, 1.799, 24.192], [7.076, 8.784, 20.509], [3.287, 1.795, 24.144], [8.485, 3.541, 22.176], [1.989, 0.045, 23.767], [-0.272, 8.909, 16.676], [0.517, 0.044, 22.375], [5.767, 0.05, 22.378], [0.402, 8.827, 18.693], [-0.598, 1.795, 22.657], [4.37, 5.334, 20.458], [-0.597, 8.795, 22.659], [0.845, 8.796, 24.189], [0.844, 1.798, 24.183], [7.241, 3.545, 23.765], [-0.597, 5.294, 22.658], [8.265, 3.55, 20.069], [-0.97, 3.696, 18.495], [4.464, 10.53, 18.549], [4.654, 8.799, 22.666], [1.876, 8.812, 20.174], [8.246, 7.039, 20.074], [7.131, 5.312, 20.312], [3.237, 0.048, 22.184], [2.947, 7.058, 20.04], [0.425, 5.276, 18.983], [7.24, 0.047, 23.766], [6.098, 5.296, 24.194], [0.358, 1.85, 18.691], [8.539, 1.796, 24.136], [3.288, 5.296, 24.142], [0.516, 7.045, 22.376], [4.651, 1.798, 22.667], [1.58, 10.568, 18.37], [1.567, 3.618, 18.459], [1.99, 7.044, 23.768], [1.987, 3.545, 23.767], [8.229, -0.012, 20.118], [8.484, 7.044, 22.176], [3.287, 8.795, 24.139], [-0.851, 8.739, 20.422], [0.844, 5.295, 24.188], [7.114, 1.732, 20.131], [4.379, 1.782, 20.496], [7.243, 7.045, 23.767], [6.097, 8.801, 24.193], [-0.857, 1.873, 20.456], [3.007, 3.511, 20.025], [1.863, 5.296, 20.375], [3.236, 7.046, 22.183], [8.539, 5.293, 24.133], [3.236, 3.545, 22.184], [0.516, 3.547, 22.371], [8.539, 8.79, 24.135], [4.313, 7.133, 18.49], [7.012, 10.201, 18.41], [4.356, 8.776, 20.547], [1.862, 1.799, 20.185], [5.681, 8.769, 19.04], [-0.854, 5.288, 20.556], [5.765, 7.049, 22.383], [5.654, 1.802, 18.737], [5.678, 5.346, 18.844], [-0.912, 0.072, 18.665], [5.814, 5.327, 16.752], [4.394, 3.475, 18.548], [-0.947, 6.882, 18.505], [7.31, 3.797, 16.269], [2.04, 4.374, 13.925], [3.847, 6.483, 16.168], [1.213, 0.703, 15.188], [5.046, 0.654, 15.2], [5.993, 3.198, 14.395], [-0.302, 1.707, 16.688], [6.499, 1.717, 16.798], [6.872, 3.633, 18.529], [9.456, 6.914, 16.061], [6.828, 7.136, 18.577], [10.469, 0.368, 11.383], [5.24, 1.25, 10.688], [8.515, 0.083, 16.532]]}, "run_times": ["melt and quench of 2 cells with the learned potential PET-MAD, 64 runs (158 atoms): 2,806 to 4,915 s each on 4 vCPUs (AMD EPYC, Intel Xeon).", "r²SCAN relaxation, 125 runs (158 atoms): 82 to 870 s each on 16 vCPUs (AMD EPYC, Intel Xeon).", "HSE06 single point, 4 runs (158 atoms): 416 to 994 s each on 16 vCPUs (AMD EPYC, Intel Xeon)."]}